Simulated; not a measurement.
{"formula": "Ba4AsS2", "space_group": "Cmcm", "property": "Bader charges", "method": {"name": "r²SCAN+rVV10, with Bader's analysis of the density", "program": "our DFT code", "known_error": "In our tests on over 100 crystals, our DFT code's and VASP's mean charges of an element differed by 0.01 e in the median, and by about 0.3 e at most, in perchlorates, where our DFT code's match a calculation with all the electrons."}, "notes": ["Sites are numbered by element in the order of the structure's list, and are given only where an element's atoms differ by 0.05 e or more.", "A Bader charge is not an oxidation state: in a salt it's usually smaller, and in an alloy it also counts how the atoms share the space.", "Our own script averages the atoms' charges, and gives any maximum of the density on a bond between two like atoms of a non-metal or metalloid to those atoms.", "Electrons between the atoms, as in an electride, count as an atom's unless the density has a maximum there.", "The remaining notes are on the crystal's structure and ground state.", "r²SCAN+rVV10 can give a metal moments that are too large, or that the real one lacks, and can choose the wrong order."], "caution": "The crystal's structure or ground state is in some doubt; see the notes after the results.", "structure": {"cell": {"a": 4.577, "b": 14.755, "c": 15.082}, "sites": [["Ba", "4a", 0, 0, 0], ["Ba", "4c", 0, 0.4533, 0.25], ["Ba", "8f", 0, 0.2734, 0.6257], ["As", "4c", 0, 0.1153, 0.25], ["S", "8f", 0, 0.366, 0.058]], "relaxed_in": "r²SCAN+rVV10", "starting_structure": "a calculated one from the Alexandria database"}, "values": {"mean_charges_e": {"Ba": 1.27, "As": -1.92, "S": -1.5}, "charges_of_unlike_sites_e": {"Ba1": 1.4, "Ba2": 1.17, "Ba3": 1.25}, "mean_basin_volumes_Å3": {"Ba": 31.8, "As": 50.0, "S": 37.0}, "electrons_outside_the_atoms_per_formula_unit": 0.16}, "ground_state": {"method": "r²SCAN+rVV10", "program": "our DFT code", "energy_above_hull_meV_per_atom": 63, "magnetic_order": "ferromagnetic", "kind_of_order_is_decided_in_this_method": false}, "notes_on_the_results": {"notes": ["The density has maxima away from the nuclei, whose 0.16 electrons per formula unit belong to no atom.", "The remaining notes are on the crystal's structure and ground state.", "The magnetic order is undecided, since a rougher run with opposed spins, which are slight within the atomic spheres, ended near or below parallel spins and wasn't followed up.", "The ground state's bands, in r²SCAN+rVV10, touch or overlap only slightly, and that functional can close a real gap."]}, "run_times": {"this_property": ["Our DFT code, r²SCAN+rVV10 single point with Bader charges (14 atoms, 192 k-points, spin-polarised): 62 s on 16 vCPUs (AMD EPYC)."]}}